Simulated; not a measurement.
{"material": "amorphous Al₇₅Ba₂₀Si₅ oxide", "family": "optical oxide films and glasses", "design": {"base": "Al", "second": "Ba", "second_percent": 20, "third": "Si", "third_percent": 5, "fourth": null, "fourth_percent": 0}, "nominal_atomic_percent": {"Al": 30.93, "Ba": 8.25, "O": 58.76, "Si": 2.06}, "method": "One cell of this glass, which learned potentials quenched from the melt and DFT then relaxed. One cell's values scatter about the glass's. Springs kept the hot anions from pairing. So fast a quench leaves more disorder than a real glass has, and the composition may really crystallise or unmix. VASP then calculated the cells in r²SCAN+rVV10 at one k-point, without spin. A cell counts as relaxed if no force is over 0.15 eV/Å. A learned potential proposes how the ions follow a strain or a field, and directions in which it slides are pinned. That can leave one cell's modulus a fifth too high. The moduli are Voigt's averages, an upper bound. Neighbours are counted within 1.32 times the cation's usual distance to its three nearest anions, and their means are over the cations. The mean bond length averages each kind of bond's median. The formation energy is from the elements' crystals and molecules, whose runs had their own cutoff and k-meshes, with no correction. The electrons' responses are plain r²SCAN's. The spectrum is of independent electrons on a finer mesh, with the empty bands raised by HSE06's shift. Tauc's line is fitted where α is 30,000 to 200,000 per cm, and no gap is given where it ends well below the cells' lowest transitions. The index is at 633 nm, from ε∞ in a finite field, with that spectrum's dispersion.", "check_against_measurements": {"summary": "Against measurements on dense films and bulk glasses of oxides and oxynitrides, this method's mean error, and its root-mean-square error in a change, were: density 1% low and 5% (45 cases); Young's modulus 18% low and 21% (29 cases); index 1% high and 3% (34 cases); dielectric constant κ 3% low and 37% (76 cases); Tauc gap 13% low and 23% (31 cases, and 1 with no value). Over amorphous materials of all sorts, they were 1% high and 2% for 50 bond lengths, and 1% high and 13% for 53 coordination numbers. No formation energy or thermal conductivity was compared.", "properties": {"density": {"bar": "met", "least_change_taken_as_resolved": "12%"}, "Young's modulus": {"bar": "missed, with an error in a change of 21% (23% among films), against a bar of 11% and 64% for predicting no change", "least_change_taken_as_resolved": "26%"}, "refractive index": {"bar": "missed, with an error in a change of 4.1% among films, against a bar of 3.5% and 19% for predicting no change", "least_change_taken_as_resolved": "7%"}, "dielectric constant κ": {"bar": "missed, with an error in a change of 37% (45% among films), against a bar of 15% and 90% for predicting no change", "least_change_taken_as_resolved": "57%"}, "Tauc gap": {"bar": "missed, with an error in a change of 23%, against a bar of 9% and 39% for predicting no change", "least_change_taken_as_resolved": "26%"}, "mean bond length": {"bar": "missed, with an error in a change of 2.7% among films, against a bar of 2% and 22% for predicting no change", "least_change_taken_as_resolved": "4%"}, "mean coordination number": {"bar": "missed, with an error in a change of 13% (15% among films), against a bar of 10% and 69% for predicting no change", "least_change_taken_as_resolved": "17%"}}}, "atoms_in_the_cell": {"Al": 30, "Ba": 8, "O": 57, "Si": 2}, "density_g_per_cm3": 3.664, "youngs_modulus_gpa": 95.691, "mean_coordination": 4.975, "mean_bond_length_angstrom": 2.108, "formation_energy_ev_per_atom": -3.219, "static_dielectric_constant": 9.895, "refractive_index": 1.682, "tauc_gap_ev": 5.687, "bulk_modulus_gpa": 82.363, "shear_modulus_gpa": 36.625, "electronic_dielectric_constant": 2.779, "hse06_gap_between_levels_at_gamma_ev": 5.174, "failures": [], "structure_from_the_learned_potential": {"cubic_cell_side_angstrom": 10.925, "positions_angstrom": {"Al": [[9.051, 10.155, 0.834], [4.486, 1.395, 6.77], [6.041, 8.435, 7.033], [10.833, 7.631, 8.858], [9.994, 6.855, 0.906], [6.216, 1.562, 4.844], [8.276, 7.713, 10.027], [4.388, 6.653, 5.315], [3.561, 4.381, 10.801], [4.658, 9.775, 9.566], [0.447, 9.522, 2.176], [4.346, 7.146, 0.748], [7.426, 5.809, 4.968], [3.436, 3.875, 5.313], [7.116, 2.694, 7.678], [8.673, 3.069, 5.266], [5.271, 1.782, 9.819], [8.709, 1.086, 9.273], [7.775, 1.7, 2.723], [10.59, 1.858, 2.038], [2.199, 9.501, 10.567], [2.813, 5.511, 2.914], [7.085, 6.518, 2.234], [4.432, 9.965, 4.969], [2.611, 8.348, 3.01], [0.235, 1.44, 10.106], [1.069, 4.3, 0.555], [5.837, 4.177, 3.495], [2.55, 0.783, 8.99], [0.79, 3.536, 4.347]], "Ba": [[3.056, 6.747, 8.448], [7.988, 4.235, 10.912], [0.106, 3.935, 7.751], [0.092, 6.828, 5.138], [3.171, 1.764, 1.998], [8.391, 9.525, 4.152], [1.042, 0.338, 5.681], [5.653, 9.96, 1.746]], "O": [[5.781, 9.31, 8.438], [7.022, 1.892, 9.328], [6.261, 1.5, 6.708], [6.562, 4.853, 2.076], [0.558, 6.626, 7.611], [1.176, 8.383, 9.747], [10.079, 9.551, 6.146], [9.769, 0.253, 10.479], [8.105, 6.854, 3.723], [6.472, 4.261, 8.1], [0.953, 8.822, 3.685], [10.064, 8.589, 1.462], [8.234, 6.68, 0.919], [9.298, 8.527, 8.503], [4.039, 1.698, 8.452], [6.092, 2.299, 3.109], [5.746, 5.924, 4.478], [4.823, 8.415, 5.727], [1.82, 0.467, 10.61], [10.468, 0.08, 2.081], [1.356, 5.03, 3.734], [1.977, 4.427, 9.925], [7.864, 9.202, 10.86], [0.555, 2.558, 0.64], [3.596, 0.043, 6.151], [5.713, 7.499, 1.781], [8.096, 1.534, 4.5], [7.311, 4.042, 4.679], [1.902, 3.072, 5.65], [7.888, 0.118, 1.955], [3.6, 9.741, 3.476], [3.061, 7.013, 4.193], [7.616, 8.938, 6.496], [7.368, 6.461, 9.201], [0.8, 2.097, 3.352], [9.029, 2.633, 2.017], [9.75, 2.497, 9.511], [3.579, 5.346, 6.231], [2.641, 4.321, 1.437], [5.899, 10.791, 4.478], [3.052, 10.042, 8.89], [4.6, 2.986, 10.849], [4.994, 0.254, 10.565], [4.398, 5.852, 10.529], [8.027, 5.915, 6.605], [3.968, 8.635, 10.744], [3.999, 4.259, 3.615], [4.567, 2.497, 5.377], [5.671, 6.71, 7.263], [2.954, 6.955, 1.811], [9.89, 6.822, 10.087], [8.675, 0.099, 7.871], [1.056, 1.439, 8.407], [10.851, 5.4, 1.204], [1.99, 9.397, 1.417], [10.176, 3.87, 5.044], [8.657, 2.876, 6.982]], "Si": [[8.927, 9.554, 7.291], [6.913, 5.797, 7.81]]}}, "structure_relaxed_by_dft": {"cubic_cell_side_angstrom": 10.923, "positions_angstrom": {"Al": [[9.052, 10.159, 0.829], [4.48, 1.409, 6.764], [6.034, 8.426, 7.03], [10.824, 7.638, 8.856], [9.979, 6.85, 0.915], [6.217, 1.561, 4.842], [8.268, 7.711, 10.023], [4.39, 6.66, 5.313], [3.556, 4.383, 10.796], [4.674, 9.769, 9.578], [0.44, 9.515, 2.181], [4.341, 7.15, 0.748], [7.426, 5.804, 4.964], [3.438, 3.883, 5.312], [7.12, 2.681, 7.673], [8.674, 3.069, 5.268], [5.28, 1.788, 9.82], [8.722, 1.09, 9.274], [7.775, 1.706, 2.72], [10.592, 1.856, 2.04], [2.204, 9.502, 10.572], [2.814, 5.519, 2.916], [7.079, 6.509, 2.229], [4.417, 9.972, 4.97], [2.603, 8.35, 3.01], [0.25, 1.442, 10.105], [1.065, 4.293, 0.56], [5.833, 4.171, 3.494], [2.561, 0.777, 8.986], [0.791, 3.538, 4.345]], "Ba": [[3.052, 6.767, 8.436], [7.995, 4.226, 10.905], [0.133, 3.944, 7.756], [0.046, 6.807, 5.129], [3.182, 1.756, 1.995], [8.404, 9.521, 4.134], [1.007, 0.36, 5.712], [5.653, 9.963, 1.764]], "O": [[5.796, 9.244, 8.474], [7.031, 1.892, 9.331], [6.258, 1.492, 6.704], [6.563, 4.845, 2.074], [0.558, 6.632, 7.606], [1.169, 8.406, 9.732], [10.069, 9.542, 6.141], [9.781, 0.255, 10.476], [8.112, 6.842, 3.714], [6.472, 4.248, 8.081], [0.94, 8.798, 3.687], [10.048, 8.583, 1.473], [8.218, 6.684, 0.908], [9.279, 8.511, 8.492], [4.048, 1.699, 8.453], [6.09, 2.295, 3.107], [5.751, 5.936, 4.473], [4.797, 8.424, 5.743], [1.833, 0.466, 10.608], [10.463, 0.078, 2.086], [1.355, 5.033, 3.733], [1.968, 4.419, 9.926], [7.865, 9.203, 10.858], [0.567, 2.547, 0.648], [3.58, 0.064, 6.141], [5.706, 7.498, 1.785], [8.102, 1.534, 4.498], [7.304, 4.033, 4.681], [1.903, 3.08, 5.651], [7.888, 0.126, 1.949], [3.591, 9.744, 3.475], [3.069, 7.013, 4.184], [7.599, 8.946, 6.482], [7.377, 6.446, 9.194], [0.801, 2.094, 3.358], [9.032, 2.637, 2.014], [9.764, 2.506, 9.513], [3.581, 5.355, 6.228], [2.641, 4.327, 1.438], [5.893, 10.786, 4.476], [3.073, 10.037, 8.893], [4.593, 2.986, 10.848], [5.004, 0.259, 10.567], [4.388, 5.861, 10.523], [8.04, 5.906, 6.597], [3.968, 8.645, 10.762], [4.0, 4.268, 3.613], [4.577, 2.512, 5.373], [5.68, 6.698, 7.238], [2.946, 6.958, 1.806], [9.891, 6.834, 10.093], [8.673, 0.096, 7.878], [1.063, 1.431, 8.403], [10.834, 5.387, 1.204], [1.981, 9.392, 1.42], [10.173, 3.872, 5.039], [8.666, 2.86, 6.982]], "Si": [[8.911, 9.549, 7.287], [6.918, 5.788, 7.801]]}}, "run_times": ["melt and quench on the learned potential PET-MAD-S 1.6 (with VASP's single points, to correct its pressure), 6 runs (97 atoms): 3,511 to 10,864 s each on 4 vCPUs (AMD EPYC, Intel Xeon).", "r²SCAN+rVV10 relaxation in VASP, 6 runs (97 atoms): 221 to 686 s each on 16 vCPUs (AMD EPYC, Intel Xeon).", "r²SCAN response to a field in VASP, 4 runs (97 atoms): 1,077 to 2,407 s each on 16 vCPUs (AMD EPYC).", "r²SCAN+rVV10 force constants in VASP, 4 runs (97 atoms): 405 to 702 s each on 16 vCPUs (AMD EPYC, Intel Xeon).", "r²SCAN+rVV10 elastic constants in VASP, 6 runs (97 atoms): 728 to 1,331 s each on 16 vCPUs (AMD EPYC, Intel Xeon).", "HSE06 levels in VASP, 4 runs (97 atoms): 152 to 298 s each on 16 vCPUs (AMD EPYC).", "r²SCAN optical spectrum in VASP, 4 runs (97 atoms): 348 to 661 s each on 16 vCPUs (AMD EPYC, Intel Xeon)."]}